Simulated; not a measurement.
{"formula": "AgMgInSe3", "space_group": "Cm", "property": "Seebeck coefficient against doping and temperature", "of": {"carriers": "electrons"}, "method": {"name": "Boltzmann equation at a constant relaxation time, on HSE06's bands with spin–orbit coupling, as our own script fitted them to its levels and r²SCAN's", "program": "The DFT code and BoltzTraP2 26.3.1", "known_error": "In our tests on 16 doped crystals with gaps under 1 eV in r²SCAN, it missed 66 measured coefficients by 20 μV/K in the median, and nine in ten by under 70."}, "notes": ["BoltzTraP2 interpolated the bands from 494 k-points that symmetry leaves distinct, and misses further points near the edges by about 1 meV.", "Each mass is that of one parabolic band with as many electrons and the same conductivity or Seebeck coefficient.", "The values without an axis are for grains of all orientations side by side. In so low a symmetry the axes are the conductivity's principal ones, which are found anew at each doping and temperature.", "While one sign of carrier conducts, the coefficient depends on how the relaxation time changes with energy, and not on its length. The second set of values has scattering in proportion to the density of states, which in doped crystals missed measurements by more, nearly always falling short, and sometimes had the wrong sign.", "The highest power factor is sought among the dopings of 10¹⁷ to 10²¹ per cm³ that give the coefficient the carriers' own sign, and leave the Fermi level within 0.5 eV of the gap.", "Doping only moves the Fermi level in the static crystal's bands, which is crude at 10²¹ per cm³. Phonon drag and polarons are left out, and whether the crystal can be so doped or so heated isn't calculated.", "The remaining notes are on the crystal's structure and ground state.", "r²SCAN+rVV10 puts Cu's and Ag's filled d levels too high, so such a compound's gap is typically 0.6 to 1.1 eV too narrow, and can close."], "caution": "Some of these results are doubtful; see the notes after them.", "structure": {"cell": {"a": 14.105, "b": 4.231, "c": 6.042, "beta": 115.62}, "sites": [["Ag", "2a", 0, 0, 0], ["Mg", "2a", 0.3367, 0, 0.3397], ["In", "2a", 0.6652, 0, 0.652], ["Se", "2a", 0.1716, 0, 0.9194], ["Se", "2a", 0.4973, 0, 0.2547], ["Se", "2a", 0.8312, 0, 0.5721]], "relaxed_in": "r²SCAN+rVV10", "starting_structure": "a calculated one, made by putting other elements into a structure from the Materials Project or the Crystallography Open Database and relaxing it with the learned potential PET-OMat"}, "values": {"net_doping_per_cm3": [1e+18, 1e+19, 1e+20, 1e+21], "seebeck_coefficient_microvolt_per_K": {"300 K": [-254, -94, -26, null], "600 K": [-345, -163, -51, null], "900 K": [-401, -213, -77, null]}, "seebeck_coefficient_with_scattering_by_density_of_states_microvolt_per_K": {"300 K": [-204, -58, -6, null], "600 K": [-289, -112, -13, null], "900 K": [-340, -154, -24, null]}, "seebeck_coefficient_by_axis_microvolt_per_K": {"best conducting": {"300 K": [-254, -94, -27, null], "600 K": [-345, -164, -54, null], "900 K": [-402, -215, -83, null]}, "second": {"300 K": [-255, -95, -25, null], "600 K": [-345, -164, -51, null], "900 K": [-402, -213, -76, null]}, "third": {"300 K": [-254, -94, -24, null], "600 K": [-344, -162, -48, null], "900 K": [-399, -210, -71, null]}}, "conductivity_over_relaxation_time_1e18_per_ohm_m_s": {"300 K": [0.18, 1.6, 12, null], "600 K": [0.16, 1.6, 11, null], "900 K": [0.15, 1.4, 11, null]}, "conductivity_over_relaxation_time_by_axis_1e18_per_ohm_m_s": {"best conducting": {"300 K": [0.21, 1.9, 14, null], "600 K": [0.19, 1.8, 14, null], "900 K": [0.18, 1.7, 13, null]}, "second": {"300 K": [0.17, 1.6, 11, null], "600 K": [0.16, 1.5, 11, null], "900 K": [0.15, 1.4, 11, null]}, "third": {"300 K": [0.15, 1.4, 9.6, null], "600 K": [0.14, 1.3, 9.4, null], "900 K": [0.13, 1.2, 9.0, null]}}, "undoped_seebeck_coefficient_microvolt_per_K": {"900 K": -422}, "undoped_seebeck_coefficient_with_scattering_by_density_of_states_microvolt_per_K": {"900 K": -652}, "undoped_seebeck_coefficient_by_axis_microvolt_per_K": {"best conducting": {"900 K": -159}, "second": {"900 K": -631}, "third": {"900 K": -699}}, "undoped_conductivity_over_relaxation_time_1e18_per_ohm_m_s": {"900 K": 0.0042}, "undoped_conductivity_over_relaxation_time_by_axis_1e18_per_ohm_m_s": {"best conducting": {"900 K": 0.0061}, "second": {"900 K": 0.0036}, "third": {"900 K": 0.003}}, "undoped_carriers_of_each_sign_per_cm3": {"900 K": 2.3e+16}, "fermi_level_above_the_conduction_band_bottom_eV": {"300 K": [0.0, 0.1, 0.41, null], "600 K": [-0.07, 0.08, 0.4, null], "900 K": [-0.17, 0.04, 0.38, null]}, "conductivity_mass_in_electron_masses": {"300 K": [0.16, 0.17, 0.24, null], "600 K": [0.17, 0.18, 0.25, null], "900 K": [0.19, 0.2, 0.26, null]}, "seebeck_mass_in_electron_masses": {"300 K": [0.15, 0.16, 0.18, null], "600 K": [0.16, 0.16, 0.19, null], "900 K": [0.16, 0.17, 0.19, null]}, "highest_power_factor_over_relaxation_time_1e10_W_per_m_K2_s": {"300 K": 1.6, "600 K": 4.2, "900 K": 7.5}, "doping_at_that_power_factor_per_cm3": {"300 K": 5e+18, "600 K": 2e+19, "900 K": 3e+19}, "seebeck_coefficient_at_that_power_factor_microvolt_per_K": {"300 K": -137, "600 K": -135, "900 K": -136}, "gap_of_these_bands_eV": 1.21}, "ground_state": {"method": "r²SCAN+rVV10", "program": "dft", "energy_above_hull_meV_per_atom": 26, "magnetic_order": "none"}, "notes_on_the_results": {"notes": ["The bands are r²SCAN's, corrected by a fit to HSE06's own levels at 44 k-points. Near the edges the fit misses a point that is left out of it by about 1 meV, on average.", "The bands have a gap of 1.21 eV, against a gap of 0.69 eV in r²SCAN with spin–orbit coupling.", "Within 0.3 eV of their bottom, the conduction bands have minima at Γ (one valley).", "The undoped values hang on the gap, and the coefficient above all on the assumption that electrons and holes have the same relaxation time. At 900 K they hold only for a perfect crystal, since a real one's defects can outnumber so few carriers. At 300 and 600 K the gap is too wide for the sums to give them.", "A null Seebeck coefficient at one doping is where the Fermi level would lie over 0.5 eV beyond the gap, which wasn't calculated."]}, "run_times": {"this_property": ["r²SCAN single point, 2 runs (6 atoms): 5 s (60 k-points) and 15 s (243 k-points) on 4 vCPUs.", "r²SCAN single point with band energies (6 atoms, 135 k-points, bands at 205 k-points): 7 s on 16 vCPUs (AMD EPYC).", "r²SCAN single point with band energies (6 atoms, 135 k-points, bands at 10 k-points): 6 s on 4 vCPUs (AMD EPYC 9R45).", "r²SCAN+SOC single point with band energies, 8 runs (6 atoms, 135 k-points): from 11 s (bands at 24 k-points) to 34 s (bands at 124 k-points) on 16 vCPUs (AMD EPYC), summing to 2.8 min.", "Gaussian-process model of a hybrid's correction to the bands, 3 runs: 2 to 3 s each on 4 vCPUs (Intel Xeon), summing to 8 s.", "HSE06+SOC single point with band energies, 2 runs (6 atoms, 36 k-points, light settings): 85 s (bands at 13 k-points) and 1.8 min (bands at 18 k-points) on 16 vCPUs (AMD EPYC).", "BoltzTraP2, band interpolation and Boltzmann transport (6 atoms, 8 bands, 494 irreducible k-points): 34 s on 4 vCPUs (Intel Xeon).", "BoltzTraP2, band interpolation and search for valleys (6 atoms, 8 bands, 494 irreducible k-points): 28 s on 4 vCPUs (Intel Xeon).", "Together these used 1.7 vCPU-hours."]}}